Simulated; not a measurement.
{"film": "amorphous InGaZnO₄ of low density (4.75 g/cm³)", "defect": "an oxygen vacancy", "method": "Plane-wave PAW DFT in VASP 6.6.1, with the potentials In_d, Ga_d_GW, Zn, O and H, at 450 eV, in a periodic amorphous cell of about 72 metal atoms, made self-consistent at the one k-point (¼, ¼, ¼). Each run begins with a rough one in PBEsol, which in a charged cell gives a BRMIX warning, as it starts from neutral atoms. Every run is a single point at a structure that r²SCAN relaxed in our DFT code, in a cell that a learned potential had quenched. A defect's structure is a minimum from a search about one site. It needn't be the lowest there, nor its charge the stable one. The cell has one defect for about 100 O, and a uniform background cancels any charge. Its O are matched to the perfect film's by the least movement, which also names any vacant site, and a distance from the defect is from the nearest of that site and its H. r²SCAN and LAK are meta-GGAs, and HSE06 is a screened hybrid. A quadrupole coupling, as NMR sees it, is C_Q = eQV_zz/h, where V_zz is the largest principal value in size of the electric field gradient at the nucleus, with the atoms at rest and no spin. η is that tensor's asymmetry, from 0 to 1, and near 1 the sign of C_Q means little. Q is 2.85783 for ²H, −25.58 for ¹⁷O, 772 for ¹¹⁵In, 107 for ⁷¹Ga and 122 for ⁶⁷Zn, in mb (Pyykkö, Mol. Phys. 116, 1328, 2018), the last good to 8%. The cores are frozen, so their polarisation is left out. The atoms described are any H, any hydroxyl's O, the nearest metal to any H on metal and, where electrons are trapped, the nearby metal or pair of metals whose spheres gain most s electrons in r²SCAN. Beside an H, those must also match the metals that hold the electrons in our DFT code. If that leaves no O or no metal, the most changed one is added, which is that within 4 Å whose 1s level the defect moves most, up or down. In, Ga and Zn count as bonded to O within 2.65, 2.35 and 2.5 Å, and to H within 2.45, 2.2 and 2.25, and H to O within 1.3.", "film's_making": "The film is modelled by 8 cubic, periodic and stoichiometric cells of 168 atoms, with no surface and no hydrogen of their own. A learned potential cooled each from a melt, at 10 K/ps from 1,900 to 700 K, in a swollen box that it then released, which left it less dense, with wider voids. r²SCAN relaxed the cells to zero pressure, though a cube keeps a shear stress of about 1 GPa, and aged them: it put a vacancy (neutral, and +2) or a proton at each O, or a hydride beside each metal atom, relaxed, undid that and relaxed again, and kept any form that was over 0.04 eV lower with no O–O or metal–metal bond. A wider search can still find lower ones. A sputtered or ALD film isn't made so, and its structure may differ.", "known_errors": "Against PySCF's r²SCAN with all electrons in 11 small molecules, the gradients at In, Ga and Zn were on average 10 to 12% too small with the usual potentials, and 2 to 4% with semicore ones, which free the next s and p shells. With either they were about 4% too small at O, and 3% too large at H. In four cells of amorphous InGaZnO₄, semicore potentials raised In's by 10%, Ga's by 9% and Zn's by 4%. No value here is corrected for that. In five defects' cells with the usual potentials, a cutoff of 600 eV or four k-points moved an element's in r²SCAN by under 1% on average. No larger cell was tried, and no second code has repeated a film.", "lab_check": "Against seven measured couplings of Zn, Ga and O in crystalline oxides and hydroxides, r²SCAN's median miss was 20%, which misses our bar of 15%, LAK's 20% and HSE06's 18%. r²SCAN's were 20 to 26% too small at three Ga, 43% at the one Zn, and up to 17% too large at three O. With semicore potentials, which we tried afterwards, its median miss was 18%. We found none at In or H, or in a film.", "series": "Quadrupole couplings: oxygen vacancies in amorphous InGaZnO₄ of low density (4.75 g/cm³)", "cell": {"name": "cell 4, site 149, from a later search", "atoms_with_no_defect": "In24 Ga24 Zn24 O96", "side_Å": 13.71, "film's_density_g/cm³": 4.75}, "charge": "+2", "metals_about_the_vacant_site_in_the_perfect_film": "InZn3", "atoms_within_4_Å_of_the_defect_or_described_below,_by_their_numbers_in_this_cell,_xyz_in_Å": "the vacant site: 0.00 0.00 0.00; Zn 53: -1.49 0.82 1.00; O 121: -1.63 -1.08 0.56; Zn 62: 2.43 -0.08 0.45; In 22: -0.07 -2.01 1.46; O 110: 1.67 -1.80 0.43; O 101: 0.03 1.59 1.93; O 132: -2.05 1.69 -0.67; Zn 50: -1.28 1.10 -2.30; Zn 64: -2.71 -1.33 -1.00; O 148: -1.88 -0.69 -2.66; O 107: -0.23 -0.78 3.28; O 124: 2.96 1.63 -0.11; Ga 35: 0.99 0.72 3.19; O 111: 2.59 0.15 2.50; O 160: -3.09 1.08 2.22", "nuclei": [{"nucleus": "¹⁷O of atom 132", "is": "the most changed O within 4 Å", "neighbours_(and_how_many_O_each_metal_has)": "Zn at 1.89 Å (3 O), Zn at 1.96 Å (4 O), Zn at 2.00 Å (4 O), Zn at 2.04 Å (4 O)", "from_the_defect_Å": 2.74, "in_the_perfect_film": "Zn at 1.94 Å (4 O), Zn at 1.94 Å (4 O), Zn at 1.98 Å (4 O), Zn at 2.05 Å (4 O)", "moved_from_there_Å": 0.12, "in_the_perfect_film_in_r²SCAN": {"C_Q_MHz": -2.43, "η": 0.15}, "C_Q_MHz": {"r²SCAN": 2.31, "LAK": 2.24, "HSE06": 2.39}, "η": {"r²SCAN": 0.48, "LAK": 0.57, "HSE06": 0.45}}, {"nucleus": "⁶⁷Zn of atom 50", "is": "the most changed metal within 4 Å", "neighbours": "O at 1.88, 1.89 and 1.92 Å; nearest metal Ga at 3.04 Å", "from_the_defect_Å": 2.85, "in_the_perfect_film": "O at 1.97, 1.98, 2.00 and 2.04 Å; nearest metal Zn at 2.84 Å", "moved_from_there_Å": 0.79, "in_the_perfect_film_in_r²SCAN": {"C_Q_MHz": 11.7, "η": 0.61}, "C_Q_MHz": {"r²SCAN": 53.7, "LAK": 54.7, "HSE06": 54.3}, "η": {"r²SCAN": 0.19, "LAK": 0.18, "HSE06": 0.2}}], "other_atoms_within_4_Å": {"columns": "the atom (and its neighbours), its distance from the defect in Å, C_Q in MHz in the perfect film in r²SCAN, the same here in r²SCAN, LAK and HSE06, and η here in r²SCAN", "rows": ["Zn 53 (4 O) 1.98 33.1 -11.3 -11.5 -11.9 0.90", "O 121 (InZn2) 2.04 3.22 4.91 4.45 5.15 0.70", "Zn 62 (4 O) 2.47 25.6 -40.5 -40.5 -42.6 0.88", "In 22 (4 O, was 5 O) 2.48 353 242 238 258 0.70", "O 110 (In2Zn, was In2GaZn) 2.49 4.56 5.48 4.99 5.72 0.57", "O 101 (GaZn2) 2.50 -4.74 4.50 4.14 4.68 0.83", "Zn 64 (4 O) 3.18 32.6 37.7 38.4 38.2 0.19", "O 148 (InZn3) 3.33 -0.60 -1.29 -1.35 -1.24 0.28", "O 107 (In2GaZn) 3.38 3.15 3.42 3.37 3.54 0.24", "O 124 (InZn2) 3.38 5.26 5.30 4.80 5.50 0.37", "Ga 35 (4 O) 3.42 -20.6 -18.7 -18.7 -19.6 0.96", "O 111 (Ga2Zn) 3.60 5.39 5.02 4.60 5.23 0.74", "O 160 (Ga2Zn, was InGa2Zn) 3.96 2.57 2.44 2.32 2.56 0.77"]}, "run_times": ["r²SCAN ground state, with core levels and field gradients, in VASP, 2 runs (167 to 168 atoms): 566 to 742 s each on 16 vCPUs (AMD EPYC, Intel Xeon).", "LAK ground state, with core levels and field gradients, in VASP (167 atoms): 925 s on 16 vCPUs (Intel Xeon).", "HSE06 ground state, with core levels and field gradients, in VASP (167 atoms): 3,610 s on 16 vCPUs (AMD EPYC)."]}